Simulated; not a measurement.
{"formula": "BaTiSi3O9", "space_group": "P-6c2", "property": "piezoelectric response", "method": {"name": "r²SCAN, from the Berry phases and stresses of strained cells, the Born charges and the vibrations at Γ, at 0 K", "program": "dft", "known_error": "In our tests of r²SCAN on three crystals like wurtzite, d₃₃ was 2 to 20% from the measured one, and a soft crystal's coefficients, or those whose electrons' and atoms' parts largely cancel, can be much further off."}, "notes": ["The coefficients are the independent ones of one domain, in Voigt's notation, with x along a and y in the plane of a and b. e is for a held strain, and d for a free crystal.", "The remaining notes are on the crystal's structure and ground state.", "In a wide-gap oxide of Ti, V, Nb, Ta, Mo or W, the gap in r²SCAN is typically 0 to 15% below the measured edge of absorption, by our tests."], "caution": "Some of these results are doubtful; see the notes after them.", "values": {"largest_longitudinal_e_C_per_m2": 0.01, "largest_longitudinal_d_pC_per_N": 0.1, "largest_shear_d_pC_per_N": 0.2, "size_of_hydrostatic_d_pC_per_N": 0.0, "largest_longitudinal_g_mV_m_per_N": 0.9, "largest_thickness_coupling_k2_percent": 0.0, "largest_shear_thickness_coupling_k2_percent": 0.0, "largest_clamped_film_e31f_C_per_m2": 0.01, "largest_harvesting_figure_GPa": 0.0, "e_C_per_m2": {"e22": 0.01}, "d_pC_per_N": {"d22": 0.1}, "elastic_constants_GPa": {"C11": 196, "C12": 69.3, "C13": 84.0, "C33": 223, "C44": 59.4}}, "structure": {"cell": {"a": 6.653, "c": 9.797}, "sites": [["Ba", "2a", 0, 0, 0], ["Ti", "2c", "1/3", "2/3", 0], ["Si", "6k", 0.448, 0.0443, 0.25], ["O", "6k", 0.4124, 0.2723, 0.25], ["O", "12l", 0.0969, 0.421, 0.1131]], "relaxed_in": "r²SCAN", "starting_structure": "a measured one from the Crystallography Open Database"}, "ground_state": {"method": "r²SCAN", "program": "dft", "energy_above_hull_meV_per_atom": 0, "magnetic_order": "none"}, "notes_on_the_results": {"notes": ["The longitudinal e is largest in size along the lattice's [1 −1 0], at +0.01 C/m². Of that, +0.05 comes from the electrons with the atoms held, and −0.04 from the atoms' shifts.", "A plate's most nearly longitudinal thickness vibration has a coupling k² of under 0.1%, however the plate is cut. A shear thickness vibration's k² is under 0.1% in any cut.", "In a film that its substrate holds in the plane, the transverse coefficient e₃₁,f, which is the charge on its faces for a stretch in the plane, is up to 0.01 C/m² in size, with the film's normal along the lattice's [1 −1 0]. The harvesting figure e₃₁,f²/ε is under 0.1 GPa.", "In size, the largest longitudinal d is 0.1 pC/N, along the lattice's [1 −1 0]. The largest voltage coefficient g of a plate with electrodes on its faces, which is d over the free crystal's permittivity, both along its normal, is 0.9 mV m/N, along the lattice's [1 −1 0]. The largest shear coefficient of any cut is 0.2 pC/N in size, with the field along a, and the shear in a plane that contains the field. The crystal isn't polar, so an equal pressure on all sides gives no polarisation.", "No total e here reaches 0.1 C/m², and two programs' values can differ by 0.02 C/m², so e and the figures that follow from it are rough."]}, "run_times": {"this_property": ["r²SCAN DFPT Γ-point phonons, permittivity and Born charges with their ground state (28 atoms, 48 k-points): 6.3 min on 16 vCPUs (AMD EPYC).", "r²SCAN single point with Berry-phase polarisation, 5 runs (28 atoms, 48 k-points): 78 s to 2.1 min each on 4 vCPUs (Intel Xeon), summing to 8.1 min.", "Together these used 2.2 vCPU-hours."]}}